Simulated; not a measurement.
{"formula": "NaC3H2O3N3·H2O", "space_group": "P-1", "property": "phonon spectrum", "method": {"name": "harmonic phonons by finite displacements in r²SCAN+rVV10", "program": "The DFT code for the forces and phonopy 4.13 for the interpolation, with our own scripts for the force constants and sums", "known_error": "In our tests of r²SCAN on insulators without moments, the highest optical frequency at Γ, without any longitudinal shift, was typically 1.3% from the measured one (91 crystals) and the entropy at 298 K 1.2% (62), with nine in ten within about 6 and 4%, but one soft polar mode was 30% too low."}, "notes": ["The force constants are from frozen waves at 8 distinct wavevectors, on a superlattice that is at least 6 Å across.", "The LO–TO splitting is from Born charges and ε∞ found by perturbation theory with r²SCAN.", "The optical frequencies at Γ are without the shift of the longitudinal modes.", "The sums over the modes are given whether or not the crystal survives to each temperature, and leave out anharmonicity and thermal expansion.", "An instability between the calculated wavevectors could be missed, as could a weak one to a uniform strain.", "The Debye temperature is that of a Debye spectrum with the same mean frequency, and can lie far from the usual one, which rests on the sound waves.", "The dispersion's lines are in the reciprocal axes of the conventional cell, and run from Γ up to the wave that doubles the primitive cell. A point with * is interpolated, which is least sure for the lowest branches, and can make a real mode imaginary. At ζ = 0 the longitudinal modes have their shift for that direction. On a superlattice under 10 Å across, a low mode with * can be off by half or more, as one was in our test of HfVGe. Here the interpolation may well make the lowest modes too soft.", "Wavevectors q are in the reciprocal axes of the conventional cell.", "The remaining notes are on the crystal's structure and ground state.", "The gap in r²SCAN+rVV10 is typically 20 to 30% too narrow, by our tests."], "caution": "Some of these results are doubtful; see the notes after them.", "values": {"has_imaginary_modes": null, "highest_frequency_cm-1": 3593, "optical_frequencies_at_gamma_cm-1": [70, 70, 79, 96, 104, 112, 115, 122, 128, 138, 157, 164, 176, 189, 200, 209, 210, 218, 218, 220, 224, 240, 241, 255, 260, 291, 294, 417, 440, 456, 474, 556, 561, 563, 569, 626, 634, 655, 661, 699, 702, 713, 718, 753, 755, 760, 771, 774, 774, 778, 783, 820, 844, 876, 891, 988, 1000, 1089, 1096, 1106, 1111, 1284, 1286, 1379, 1402, 1452, 1464, 1468, 1490, 1516, 1530, 1581, 1645, 1651, 1657, 1712, 1716, 1718, 1758, 3078, 3109, 3172, 3223, 3386, 3394, 3542, 3556], "highest_longitudinal_frequency_at_gamma_cm-1": 3593, "frequencies_at_zone_boundary_cm-1": {"q = (0, 0, 1/2)": [24, 56, 67, 69, 72, 82, 88, 98, 104, 115, 119, 122, 137, 140, 170, 184, 188, 200, 206, 214, 216, 220, 221, 226, 242, 245, 256, 259, 287, 300, 420, 445, 459, 476, 560, 562, 570, 573, 627, 636, 653, 664, 705, 705, 710, 714, 753, 755, 762, 768, 775, 775, 779, 784, 817, 849, 876, 891, 992, 996, 1091, 1093, 1105, 1114, 1285, 1286, 1382, 1402, 1457, 1463, 1470, 1493, 1512, 1531, 1591, 1650, 1672, 1693, 1697, 1718, 1751, 1767, 3078, 3142, 3173, 3242, 3387, 3392, 3542, 3574], "q = (0, 1/2, 0)": [31, 35, 51, 75, 78, 96, 97, 114, 121, 123, 123, 130, 134, 146, 162, 176, 193, 195, 208, 209, 212, 215, 217, 230, 239, 242, 254, 266, 291, 300, 419, 437, 460, 474, 555, 560, 564, 573, 627, 634, 657, 676, 707, 708, 712, 718, 753, 755, 765, 765, 774, 775, 780, 790, 820, 845, 875, 891, 988, 1002, 1088, 1096, 1107, 1111, 1285, 1286, 1403, 1413, 1457, 1464, 1469, 1487, 1517, 1528, 1590, 1642, 1653, 1669, 1703, 1715, 1718, 1790, 3079, 3125, 3172, 3231, 3388, 3413, 3542, 3576], "q = (0, 1/2, 1/2)": [38, 53, 55, 61, 76, 79, 97, 105, 116, 127, 133, 141, 142, 148, 159, 170, 186, 202, 206, 206, 210, 211, 225, 228, 239, 246, 255, 258, 289, 296, 425, 441, 456, 479, 557, 560, 566, 570, 626, 635, 657, 673, 705, 705, 714, 716, 753, 755, 763, 768, 774, 775, 779, 789, 817, 850, 875, 891, 993, 995, 1091, 1093, 1106, 1113, 1286, 1286, 1380, 1411, 1459, 1460, 1470, 1490, 1514, 1528, 1593, 1636, 1661, 1697, 1703, 1714, 1722, 1784, 3076, 3147, 3176, 3224, 3394, 3400, 3542, 3570], "q = (1/2, 0, 1/2)": [59, 69, 104, 111, 113, 121, 124, 131, 136, 139, 149, 157, 157, 160, 169, 179, 182, 186, 201, 202, 216, 216, 220, 222, 252, 254, 266, 267, 290, 293, 418, 436, 457, 473, 558, 560, 565, 568, 646, 652, 682, 701, 708, 711, 732, 738, 756, 762, 770, 774, 787, 794, 819, 820, 838, 882, 891, 942, 987, 992, 1088, 1095, 1106, 1111, 1285, 1286, 1362, 1365, 1453, 1456, 1467, 1487, 1515, 1516, 1576, 1621, 1627, 1637, 1682, 1686, 1708, 1725, 3077, 3095, 3172, 3207, 3376, 3377, 3533, 3539], "q = (1/2, 1/2, 1/2)": [80, 102, 104, 112, 117, 122, 123, 133, 136, 141, 144, 155, 160, 161, 172, 175, 181, 184, 193, 195, 208, 212, 218, 231, 249, 256, 266, 269, 290, 291, 418, 435, 459, 472, 557, 560, 565, 568, 646, 649, 689, 698, 707, 712, 729, 738, 758, 759, 771, 776, 787, 795, 820, 820, 839, 882, 891, 942, 987, 992, 1088, 1095, 1105, 1112, 1285, 1286, 1363, 1364, 1453, 1454, 1467, 1487, 1515, 1516, 1591, 1600, 1636, 1636, 1682, 1684, 1712, 1721, 3077, 3097, 3171, 3208, 3376, 3377, 3533, 3540], "q = (1/2, 0, 0)": [82, 86, 98, 100, 114, 119, 129, 129, 133, 139, 150, 151, 154, 156, 161, 179, 181, 188, 205, 207, 209, 218, 220, 228, 249, 257, 265, 269, 289, 293, 420, 438, 455, 475, 558, 560, 566, 568, 646, 651, 686, 706, 706, 708, 730, 738, 758, 760, 769, 776, 787, 794, 819, 820, 840, 871, 901, 941, 987, 991, 1091, 1091, 1105, 1112, 1285, 1287, 1360, 1368, 1447, 1460, 1467, 1487, 1510, 1519, 1574, 1620, 1623, 1636, 1690, 1692, 1709, 1718, 3076, 3101, 3172, 3204, 3375, 3377, 3533, 3539], "q = (1/2, 1/2, 0)": [85, 90, 109, 110, 118, 121, 132, 132, 133, 136, 151, 155, 159, 165, 167, 170, 181, 191, 192, 197, 205, 210, 220, 229, 252, 253, 265, 270, 289, 292, 421, 437, 456, 474, 557, 560, 566, 568, 646, 651, 689, 702, 705, 710, 731, 737, 758, 761, 769, 775, 788, 795, 820, 821, 840, 870, 901, 941, 986, 991, 1091, 1091, 1106, 1112, 1285, 1287, 1359, 1370, 1444, 1460, 1467, 1488, 1510, 1520, 1588, 1600, 1630, 1636, 1693, 1697, 1701, 1718, 3076, 3103, 3172, 3204, 3375, 3378, 3532, 3540]}, "dispersion_cm-1": {"(ζ, 0, 0)": {"ζ = 0": [0, 0, 0, 70, 72, 79, 96, 104, 112, 115, 122, 129, 138, 157, 164, 176, 189, 202, 210, 214, 218, 218, 221, 224, 241, 244, 255, 270, 291, 294, 417, 443, 456, 474, 556, 561, 565, 569, 626, 651, 655, 664, 699, 703, 713, 718, 755, 755, 760, 772, 774, 778, 780, 797, 820, 845, 891, 904, 988, 1000, 1089, 1096, 1106, 1111, 1284, 1286, 1383, 1402, 1453, 1464, 1468, 1490, 1517, 1530, 1586, 1649, 1651, 1657, 1712, 1718, 1719, 1760, 3079, 3115, 3172, 3227, 3386, 3397, 3542, 3556], "ζ = 1/4*": [34, 59, 79, 85, 102, 111, 114, 120, 122, 126, 131, 138, 142, 150, 163, 179, 191, 197, 204, 208, 213, 218, 221, 228, 244, 248, 265, 273, 286, 290, 418, 440, 455, 474, 557, 560, 566, 569, 648, 651, 668, 692, 704, 709, 712, 720, 756, 757, 768, 772, 780, 789, 799, 808, 829, 862, 892, 926, 987, 996, 1090, 1094, 1106, 1112, 1284, 1287, 1372, 1384, 1449, 1462, 1468, 1489, 1513, 1525, 1581, 1630, 1640, 1645, 1687, 1706, 1724, 1737, 3076, 3108, 3172, 3214, 3381, 3386, 3536, 3547], "ζ = 1/2": [82, 86, 98, 100, 114, 119, 129, 129, 133, 139, 150, 151, 154, 156, 161, 179, 181, 188, 205, 207, 209, 218, 220, 228, 249, 257, 265, 269, 289, 293, 420, 438, 455, 475, 558, 560, 566, 568, 646, 651, 686, 706, 706, 708, 730, 738, 758, 760, 769, 776, 787, 794, 819, 820, 840, 871, 901, 941, 987, 991, 1091, 1091, 1105, 1112, 1285, 1287, 1360, 1368, 1447, 1460, 1467, 1487, 1510, 1519, 1574, 1620, 1623, 1636, 1690, 1692, 1709, 1718, 3076, 3101, 3172, 3204, 3375, 3377, 3533, 3539]}, "(0, ζ, 0)": {"ζ = 0": [0, 0, 0, 70, 70, 79, 96, 104, 112, 115, 122, 130, 138, 161, 164, 176, 189, 202, 209, 210, 218, 219, 224, 227, 240, 241, 255, 267, 294, 299, 417, 440, 456, 476, 556, 561, 563, 573, 626, 635, 655, 687, 699, 703, 716, 718, 753, 755, 760, 771, 774, 774, 778, 790, 820, 844, 876, 891, 988, 1003, 1089, 1096, 1107, 1111, 1284, 1286, 1402, 1414, 1454, 1464, 1469, 1490, 1516, 1530, 1582, 1651, 1651, 1657, 1712, 1718, 1721, 1787, 3079, 3124, 3172, 3234, 3386, 3413, 3542, 3576], "ζ = 1/4*": [16, 33, 53, 65, 77, 82, 95, 104, 112, 119, 125, 133, 139, 153, 162, 176, 191, 200, 208, 211, 214, 216, 222, 228, 239, 242, 254, 266, 292, 300, 418, 438, 458, 475, 556, 560, 564, 573, 627, 634, 656, 680, 703, 707, 713, 719, 753, 755, 761, 769, 774, 775, 779, 790, 820, 845, 876, 891, 988, 1002, 1089, 1096, 1107, 1111, 1285, 1286, 1403, 1414, 1455, 1464, 1469, 1489, 1517, 1529, 1586, 1645, 1653, 1664, 1708, 1715, 1721, 1789, 3079, 3125, 3172, 3233, 3387, 3413, 3542, 3576], "ζ = 1/2": [31, 35, 51, 75, 78, 96, 97, 114, 121, 123, 123, 130, 134, 146, 162, 176, 193, 195, 208, 209, 212, 215, 217, 230, 239, 242, 254, 266, 291, 300, 419, 437, 460, 474, 555, 560, 564, 573, 627, 634, 657, 676, 707, 708, 712, 718, 753, 755, 765, 765, 774, 775, 780, 790, 820, 845, 875, 891, 988, 1002, 1088, 1096, 1107, 1111, 1285, 1286, 1403, 1413, 1457, 1464, 1469, 1487, 1517, 1528, 1590, 1642, 1653, 1669, 1703, 1715, 1718, 1790, 3079, 3125, 3172, 3231, 3388, 3413, 3542, 3576]}, "(0, 0, ζ)": {"ζ = 0": [0, 0, 0, 70, 70, 79, 96, 104, 113, 115, 122, 129, 138, 162, 164, 176, 189, 200, 209, 210, 218, 218, 224, 228, 241, 241, 255, 261, 294, 296, 417, 451, 456, 474, 556, 561, 569, 582, 626, 636, 655, 664, 699, 702, 713, 718, 754, 755, 760, 772, 774, 775, 778, 783, 820, 844, 877, 891, 988, 1000, 1089, 1096, 1107, 1111, 1284, 1286, 1382, 1402, 1458, 1464, 1468, 1490, 1518, 1530, 1591, 1651, 1657, 1695, 1712, 1718, 1743, 1769, 3079, 3142, 3172, 3242, 3386, 3394, 3542, 3574], "ζ = 1/4*": [15, 33, 51, 67, 73, 79, 93, 98, 109, 117, 120, 128, 141, 147, 167, 183, 188, 201, 207, 213, 216, 218, 223, 227, 241, 244, 254, 261, 289, 299, 419, 447, 458, 475, 558, 561, 569, 578, 626, 636, 654, 664, 701, 704, 711, 717, 753, 755, 761, 770, 774, 775, 778, 784, 818, 847, 876, 891, 989, 998, 1090, 1095, 1106, 1113, 1285, 1286, 1382, 1402, 1458, 1464, 1469, 1492, 1515, 1530, 1591, 1651, 1663, 1695, 1705, 1718, 1747, 1768, 3078, 3142, 3172, 3242, 3386, 3393, 3542, 3574], "ζ = 1/2": [24, 56, 67, 69, 72, 82, 88, 98, 104, 115, 119, 122, 137, 140, 170, 184, 188, 200, 206, 214, 216, 220, 221, 226, 242, 245, 256, 259, 287, 300, 420, 445, 459, 476, 560, 562, 570, 573, 627, 636, 653, 664, 705, 705, 710, 714, 753, 755, 762, 768, 775, 775, 779, 784, 817, 849, 876, 891, 992, 996, 1091, 1093, 1105, 1114, 1285, 1286, 1382, 1402, 1457, 1463, 1470, 1493, 1512, 1531, 1591, 1650, 1672, 1693, 1697, 1718, 1751, 1767, 3078, 3142, 3173, 3242, 3387, 3392, 3542, 3574]}}, "density_of_states": {"bin_width_cm-1": 200, "percent_of_modes": [20, 13, 9, 17, 8, 5, 4, 8, 8, 0, 0, 0, 0, 0, 0, 3, 3, 2]}, "mean_frequency_cm-1": 943, "mean_frequency_by_element_cm-1": {"Na": 193, "C": 991, "O": 475, "N": 745, "H": 1711}, "debye_temperature_of_the_mean_frequency_K": 1809, "widest_gap_cm-1": 1277, "branch_groups": [{"branches": 30, "range_cm-1": [0, 303], "kinetic_energy_percent": {"O": 46, "N": 22, "Na": 20}}, {"branches": 1, "range_cm-1": [417, 425], "kinetic_energy_percent": {"O": 82, "N": 13}}, {"branches": 2, "range_cm-1": [435, 460], "kinetic_energy_percent": {"O": 82, "N": 13}}, {"branches": 1, "range_cm-1": [471, 479], "kinetic_energy_percent": {"O": 83, "N": 11}}, {"branches": 4, "range_cm-1": [555, 584], "kinetic_energy_percent": {"N": 39, "O": 30, "C": 28}}, {"branches": 8, "range_cm-1": [626, 738], "kinetic_energy_percent": {"H": 49, "O": 28, "C": 16}}, {"branches": 12, "range_cm-1": [753, 942], "kinetic_energy_percent": {"H": 47, "C": 39}}, {"branches": 2, "range_cm-1": [986, 1003], "kinetic_energy_percent": {"N": 88}}, {"branches": 2, "range_cm-1": [1087, 1097], "kinetic_energy_percent": {"N": 58, "C": 18, "H": 14, "O": 10}}, {"branches": 2, "range_cm-1": [1105, 1114], "kinetic_energy_percent": {"N": 60, "H": 20, "O": 12}}, {"branches": 2, "range_cm-1": [1284, 1287], "kinetic_energy_percent": {"N": 53, "C": 38}}, {"branches": 2, "range_cm-1": [1359, 1421], "kinetic_energy_percent": {"C": 62, "N": 18, "H": 14}}, {"branches": 3, "range_cm-1": [1444, 1470], "kinetic_energy_percent": {"H": 48, "C": 18, "N": 18, "O": 16}}, {"branches": 1, "range_cm-1": [1486, 1493], "kinetic_energy_percent": {"H": 35, "C": 27, "O": 23, "N": 16}}, {"branches": 2, "range_cm-1": [1510, 1531], "kinetic_energy_percent": {"C": 60, "N": 22}}, {"branches": 8, "range_cm-1": [1574, 1796], "kinetic_energy_percent": {"C": 44, "H": 35, "O": 14}}, {"branches": 1, "range_cm-1": [3073, 3079], "kinetic_energy_percent": {"H": 91}}, {"branches": 2, "range_cm-1": [3095, 3178], "kinetic_energy_percent": {"H": 92}}, {"branches": 1, "range_cm-1": [3204, 3251], "kinetic_energy_percent": {"H": 92}}, {"branches": 2, "range_cm-1": [3375, 3416], "kinetic_energy_percent": {"H": 95}}, {"branches": 2, "range_cm-1": [3532, 3593], "kinetic_energy_percent": {"H": 93}}], "zero_point_energy_meV_per_atom": 175.4, "vibrational_free_energy_meV_per_atom": {"50 K": 175, "100 K": 174, "200 K": 168, "298 K": 157, "600 K": 102, "1000 K": -13}, "vibrational_entropy_J_per_K_mol_atoms": {"50 K": 1.0, "100 K": 3.6, "200 K": 8.4, "298 K": 12.5, "600 K": 22.6, "1000 K": 32.3}, "isochoric_heat_capacity_J_per_K_mol_atoms": {"50 K": 2.2, "100 K": 5.2, "200 K": 8.9, "298 K": 11.6, "600 K": 17.2, "1000 K": 20.6}, "isochoric_specific_heat_at_298_K_J_per_g_K": 1.03, "mean_on_site_force_constant_N_per_m": {"Na": 59, "C": 897, "O": 472, "N": 740, "H": 249}, "rms_displacement_along_one_axis_at_298_K_Å": null, "rms_displacement_along_one_axis_at_0_K_Å": null, "rms_displacement_by_axis_at_298_K_Å": null}, "structure": {"cell": {"a": 3.474, "b": 9.087, "c": 9.129, "alpha": 91.43, "beta": 100.48, "gamma": 91.43}, "sites": [["Na", "2i", 0.1708, 0.3786, 0.3697], ["C", "2i", 0.1945, 0.9934, 0.3028], ["C", "2i", 0.2491, 0.7309, 0.3431], ["C", "2i", 0.3859, 0.8227, 0.1233], ["O", "2i", 0.1244, 0.1184, 0.346], ["O", "2i", 0.2297, 0.6328, 0.4349], ["O", "2i", 0.3999, 0.5825, 0.7946], ["O", "2i", 0.492, 0.8097, 0.0009], ["N", "2i", 0.1613, 0.8726, 0.3852], ["N", "2i", 0.3094, 0.9644, 0.1712], ["N", "2i", 0.3528, 0.7078, 0.2104], ["H", "2i", 0.0749, 0.8839, 0.4869], ["H", "2i", 0.3633, 0.0515, 0.1059], ["H", "2i", 0.4831, 0.4821, 0.8189], ["H", "2i", 0.451, 0.6443, 0.8854]], "relaxed_in": "r²SCAN+rVV10", "starting_structure": "a measured one from the Crystallography Open Database"}, "ground_state": {"method": "r²SCAN+rVV10", "program": "dft", "energy_above_hull_meV_per_atom": 5, "magnetic_order": "none"}, "notes_on_the_results": {"notes": ["No mode is imaginary at the wavevectors that were calculated. Between them the interpolation dips to 4i cm⁻¹ in a few modes, which is probably its own error. Calculated directly at q = (1/8, 0, 1/8), where it gave 4i, the lowest mode is 22 cm⁻¹.", "The zone's boundary is listed only where a wave doubles the cell. The softest mode there has 38% of its kinetic energy on O, 22% on N, 19% on Na and 18% on C, and moves the atoms mostly along a.", "The displacements are unsettled and may be far off, and the sums at 50 to 200 K are less sure than the rest, since they rest on the longest waves, which the interpolation makes too soft.", "A mode at Γ or on the zone's boundary is too soft, beside the calculation's noise, to be sure of its frequency or that it's real.", "The remaining notes are on the crystal's structure and ground state.", "Its volume ends 5% smaller than in the measured structure from which it began. The calculation leaves out thermal and zero-point expansion."]}, "run_times": {"this_property": ["r²SCAN+rVV10 single point, 461 runs: from 5 s (30 atoms, 48 k-points) to 84 s (240 atoms, 9 k-points) on 16 vCPUs, summing to 2.4 h.", "r²SCAN DFPT permittivity and Born charges with their ground state (30 atoms, 40 k-points, further k-points of its own for the field's response): 15 s on 16 vCPUs (AMD EPYC).", "phonopy, phonon spectrum and thermal properties from given force constants (30 atoms): 22 s on 4 vCPUs (AMD EPYC).", "phonopy, phonon density of states from given force constants (30 atoms): 8 s on 4 vCPUs (AMD EPYC).", "phonopy, phonon dispersion from given force constants (30 atoms): 2 s on 4 vCPUs (AMD EPYC).", "Together these used 39 vCPU-hours."]}}